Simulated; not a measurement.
{"formula": "Zr3Al", "space_group": "Pm-3n", "property": "relaxed structure and formation energy", "method": {"name": "r²SCAN", "program": "dft", "known_error": "On alloys and other crystals with few anions or none in our tests, it missed measured formation enthalpies by 0.05 eV per atom and volumes by 1.5% on average. Its competing phases and elements may have used any of our builds. Put on one zero, their energies agreed within 0.13 meV per atom in nine of ten, but about one magnetic run in fifty ended in another state."}, "notes": ["A learned potential took the relaxation's first steps, and DFT finished it. No distortion of lower symmetry was looked for, except any that an order of spins or orbitals brings, so the crystal may be unstable against one.", "The hull is built from a list of measured and predicted phases of these elements, in the same method. Most of those were relaxed by a learned potential and then loosely by DFT, which in a few left the potential's cell as it was.", "In our tests the cohesive energies of 22 transition metals missed by 0.4 eV per atom on average, and a compound carries its elements' errors in proportion.", "The states at the Fermi level are averaged over about 0.1 eV.", "The formation energy is relative to ω-Zr (lower in r²SCAN than its usual form) and fcc Al."], "caution": "Some of these results are doubtful; see the notes after them.", "values": {"formation_energy_eV_per_atom": -0.257, "energy_above_hull_meV_per_atom": 53, "cohesive_energy_eV_per_atom": 5.42, "band_gap_eV": 0.0, "states_at_fermi_level_per_eV_per_atom": 0.92, "unenhanced_sommerfeld_coefficient_mJ_per_K2_per_mol_of_atoms": 2.16, "density_g_per_cm3": 5.86, "volume_Å3_per_atom": 21.29, "magnetic_order": "ferromagnetic", "kind_of_order_is_decided_in_this_method": false, "net_moment_μB_per_formula_unit": 0.38, "dimensions_of_bonding": 3, "is_polar": false, "nearest_neighbours_Å": {"Zr–Zr": 2.77, "Zr–Al": 3.1}, "neighbours": {"Zr": "10 Zr (2 at 2.77 and 8 at 3.39 Å) and 4 Al at 3.10 Å", "Al": "12 Zr at 3.10 Å [icosahedron]"}, "lowest_mixture_of_other_formulas": [{"formula": "Zr4Al3", "space_group": "P6/mmm", "share_of_atoms": 0.583, "formation_energy_eV_per_atom": -0.512, "structure_is_from": "the Materials Project"}, {"formula": "Zr", "share_of_atoms": 0.417}], "energy_above_that_mixture_meV_per_atom": 42}, "measured": ["Measured on Zr3Al (Pm-3m): band gap 0 eV (a metal, no gap).", "Measured on Zr3Al (Pm-3m): density 5.971 g/cm³ (X-ray density).", "Measured on Zr3Al (Pm-3m): volume 21.18 Å³/atom (diffraction)."], "structure": {"cell": {"a": 5.543}, "sites": [["Zr", "6c", 0.25, 0, 0.5], ["Al", "2a", 0, 0, 0]], "relaxed_in": "r²SCAN", "before_relaxation": {"source": "a calculated one from the Alexandria database", "space_group": "Pm-3n", "cell": {"a": 5.546}, "sites": [["Zr", "6c", 0.25, 0, 0.5], ["Al", "2a", 0, 0, 0]]}}, "notes_on_the_results": {"notes": ["The crystal lies 53 meV per atom above another structure of this formula, one from the Materials Project in space group Pm-3m. That structure has a formation energy of −0.309 eV per atom and 21.0 Å³ per atom, and is listed with 4 atoms in its primitive cell. On its own mesh of k-points, that structure's gap is zero in r²SCAN. The Materials Project or the COD lists a sample in that space group.", "The magnetic order is undecided, since the lowest states are too close to rank with confidence. DFT often gives a metal weak moments that the real one lacks, so this one's may not be real."]}, "run_times": {"relaxation_and_ground_state": ["The learned potential PET-MAD, first guess at the structure, which DFT may not use (8 atoms): 16 s on 4 vCPUs (Intel Xeon).", "r²SCAN single point, 8 runs: from 8 s (8 atoms, 256 k-points, light settings) to 47 s (8 atoms, 256 k-points, spin-polarised, light settings) on 4 vCPUs (Intel Xeon), summing to 2.9 min.", "r²SCAN single point, 2 runs (16 atoms, 128 k-points, spin-polarised, light settings): 7 to 19 s each on 16 vCPUs (Intel Xeon).", "r²SCAN relaxation, 2 runs (8 atoms, 256 k-points, spin-polarised, 4 steps): 8 s each on 16 vCPUs (Intel Xeon).", "r²SCAN single point with band energies (8 atoms, 500 k-points, bands at 68 k-points, spin-polarised): 12 s on 16 vCPUs (Intel Xeon).", "Together these used 27 vCPU-minutes."]}}